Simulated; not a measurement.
{"molecule": "RhCp(cod)", "what": "The cross section and rate for the ionisation of (1,5-cyclooctadiene)(cyclopentadienyl)rhodium by electrons, with its polarisability, in the gas", "formula": "C13H17Rh", "ligands": {"Cp": "cyclopentadienyl", "cod": "1,5-cyclooctadiene"}, "about": "Each species is calculated as one molecule in vacuum, in its lowest form found. Molecules are chosen to fill series, and some have never been made.", "series": ["The ions of Rh(cod)X, in the gas", "The ions of RhCpL (L neutral), in the gas"], "method": {"structure": "The lowest form found of the neutral, a singlet, from starts that the learned potential OrbMol-v2 proposed. It was relaxed in ωB97X-D3(BJ), in PySCF.", "cross_section": "The binary-encounter-Bethe (BEB) model of Kim and Rudd (Phys. Rev. A 50, 3954), a formula with no fitted constant, on the binding and kinetic energies of Hartree–Fock orbitals from PySCF 2.15.1. Those are in def2-TZVP. The level with the largest share (97%) of the orbital that ωB97X-D3(BJ)'s ion lacks is moved to ωB97M-V's vertical ionisation energy, as is any that lies above that, and the others keep Hartree–Fock's energies, which are often too deep. The rates depend strongly on those levels, so they're rougher than the peak. It's the total over all the ions that a collision gives, but leaves out excitation followed by autoionisation. Orbitals of like energies are listed together. Atoms beyond Ne have that basis uncontracted, and SBKJC core potentials, after Huo and Kim (Chem. Phys. Lett. 319, 576). Ionisation from those cores is left out.", "on_G₀W₀'s_levels": "The same sum, on ωB97X-D3(BJ)'s orbitals in that basis, with their binding energies from PySCF's G₀W₀ (density-fitted, by analytic continuation), and with no level moved. Each estimates a band of the photoelectron spectrum, without spin–orbit coupling, though beyond about 20 eV a real band often breaks up into satellites. Levels that DFT puts deeper than 40 eV only keep DFT's energies, and are marked so. A level's make-up is Löwdin's, in the free atoms' orbitals.", "dipole_and_polarisability": "ωB97M-V without its VV10 term, in PySCF, with all electrons in x2c-TZVPPall and diffuse functions. The polarisability is the electronic part alone, from the dipole in small static fields."}, "checks_against_measurements": ["On 1 measured peak cross section of a transition metal's compound, BEB on Hartree–Fock's levels is off by 0.30 Å² (2.0%), but that is too few to judge. BEB on G₀W₀'s levels is off by 9.7%.", "The rates, and the cross sections away from the peak, aren't checked.", "On 23 measured first photoelectron bands of transition metals' compounds (mostly closed shells), G₀W₀ is off by a mean of 0.25 eV (2.6%) and at most 0.7 eV, which passes the limit of 5% that was set beforehand. Their deeper levels aren't checked.", "On 16 measured polarisabilities (of hydrides, halides, three metallocenes and OsO4), ωB97M-V is off by a mean of 0.31 Å³ (3.6%), which passes the limit of 6% that was set beforehand, as do its trends. It had no case like this one, so this counts as unchecked."], "vertical_ionisation_energy_eV": {"ωB97M-V": 7.04, "PBE0-D3(BJ)": 6.92, "r²SCAN-D4": 6.88, "B2GP-PLYP-D3(BJ)": 7.04}, "Hartree–Fock_orbitals_[binding_eV,kinetic_eV,electrons]": [[7.2, 38.7, 2, "moved to the ionisation energy"], [8.9, 30.5, 2], [9.8, 44.4, 2], [10.4, 61.7, 4], [10.5, 45.6, 2], [11.0, 51.6, 2], [11.1, 65.3, 2], [12.3, 35.1, 4], [13.2, 30.5, 2], [13.2, 35.1, 2], [13.9, 34.0, 4], [14.3, 36.2, 4], [14.4, 30.9, 2], [15.1, 33.8, 4], [15.5, 34.0, 2], [15.7, 28.0, 4], [16.8, 27.4, 4], [18.1, 27.9, 2], [18.8, 30.0, 2], [19.4, 26.7, 2], [20.2, 35.5, 6], [21.9, 36.4, 2], [24.4, 37.1, 2], [25.3, 38.1, 2], [26.1, 41.2, 4], [28.2, 38.0, 4], [30.2, 35.4, 2], [31.8, 38.1, 2], [63.9, 64.8, 6], [101.4, 43.2, 2], [305.5, 435.9, 26]], "BEB_cross_section_Å²": {"8 eV": 0.257, "10 eV": 1.01, "12 eV": 2.6, "15 eV": 6.01, "20 eV": 13.2, "30 eV": 24.1, "50 eV": 33.4, "70 eV": 35.5, "100 eV": 34.6, "200 eV": 27.7, "500 eV": 16.3, "1000 eV": 9.92}, "its_peak": {"eV": 75, "Å²": 35.5}, "BEB_rate_coefficient_for_Maxwellian_electrons_m³_per_s": {"kT = 2 eV": {"value": 1.5e-15, "with_the_methods'_highest_and_lowest_ionisation_energies": [1.5e-15, 1.6e-15]}, "kT = 3 eV": {"value": 9.4e-15, "with_the_methods'_highest_and_lowest_ionisation_energies": [9.4e-15, 9.7e-15]}, "kT = 5 eV": {"value": 5.2e-14, "with_the_methods'_highest_and_lowest_ionisation_energies": [5.2e-14, 5.3e-14]}, "kT = 10 eV": {"value": 2.5e-13, "with_the_methods'_highest_and_lowest_ionisation_energies": [2.5e-13, 2.5e-13]}}, "on_G₀W₀'s_levels": {"G₀W₀_levels_[binding_eV,kinetic_eV,electrons,make-up]": [[7.0, 42.6, 2, "74% C 2p"], [7.7, 68.0, 2, "83% Rh 4d"], [8.3, 64.4, 2, "66% Rh 4d, 25% C 2p"], [8.6, 33.1, 2, "91% C 2p"], [8.6, 61.5, 2, "70% Rh 4d, 24% C 2p"], [9.4, 44.4, 2, "63% C 2p, 25% Rh 4d"], [9.9, 49.4, 2, "52% C 2p, 44% Rh 4d"], [10.0, 41.4, 2, "62% C 2p, 20% H 1s"], [11.2, 36.1, 4, "72% C 2p, 25% H 1s"], [12.1, 38.5, 2, "66% C 2p"], [12.2, 31.2, 2, "57% C 2p, 40% H 1s"], [12.5, 33.8, 4, "70% C 2p, 22% H 1s"], [13.0, 32.3, 2, "86% C 2p"], [13.0, 37.1, 4, "78% C 2p"], [13.7, 33.8, 6, "74% C 2p"], [14.3, 28.9, 4, "68% C 2p, 26% H 1s"], [15.0, 28.9, 2, "70% C 2p, 24% H 1s"], [15.3, 27.8, 2, "64% C 2p, 25% H 1s"], [16.2, 29.9, 2, "53% C 2p, 29% H 1s"], [16.9, 27.7, 2, "55% C 2p, 28% H 1s"], [17.4, 26.8, 2, "54% C 2p, 28% H 1s"], [17.8, 36.3, 6, "47% C 2p, 26% C 2s"], [19.2, 37.3, 2, "41% C 2p, 31% C 2s"], [21.1, 38.0, 2, "45% C 2s, 32% C 2p"], [21.8, 38.9, 2, "46% C 2s, 34% C 2p"], [22.3, 42.1, 4, "55% C 2s, 29% C 2p"], [24.0, 38.9, 4, "63% C 2s"], [25.6, 35.9, 2, "68% C 2s"], [26.8, 38.7, 2, "62% C 2s, 25% C 2p"], [56.2, 65.2, 6, "98% Rh 4p", "DFT's"], [89.6, 43.9, 2, "95% Rh 4s", "DFT's"], [279.6, 435.5, 26, "99% C 1s", "DFT's"]], "BEB_cross_section_Å²": {"8 eV": 0.279, "10 eV": 1.81, "12 eV": 4.23, "15 eV": 9.25, "20 eV": 18.3, "30 eV": 31.0, "50 eV": 40.7, "70 eV": 42.5, "100 eV": 40.9, "200 eV": 32.2, "500 eV": 18.8, "1000 eV": 11.4}, "its_peak": {"eV": 70, "Å²": 42.5}, "BEB_rate_coefficient_for_Maxwellian_electrons_m³_per_s": {"kT = 2 eV": 2.4e-15, "kT = 3 eV": 1.4e-14, "kT = 5 eV": 7.3e-14, "kT = 10 eV": 3.3e-13}, "agreement": "Its first level, at 7.03 eV, is within 1% of ωB97M-V's vertical ionisation energy without its spin–orbit shift. Its peak is 20% above that on Hartree–Fock's levels, and its rate at kT = 3 eV is 50% above theirs."}, "in_ωB97M-V": {"dipole_moment_D": 0.11, "mean_polarisability_Å³": 25.8}, "atoms_in_ωB97X-D3(BJ)_Å": "Rh 0.000 0.000 0.000; C 1.347 -1.581 -0.963; C 0.636 -2.136 0.160; C 1.065 -1.473 1.345; C 1.952 -0.431 0.936; C 2.165 -0.537 -0.485; H 1.251 -1.904 -1.999; H -0.063 -2.971 0.112; H 0.749 -1.694 2.363; H 2.454 0.275 1.599; H 2.819 0.097 -1.083; C -2.102 1.851 1.227; C -2.810 0.520 0.939; C -2.070 -0.306 -0.099; C -1.608 0.189 -1.347; C -1.857 1.620 -1.818; C -0.682 2.542 -1.460; C 0.042 2.080 -0.208; C -0.594 1.740 1.016; H -2.303 2.161 2.265; H -2.505 2.658 0.595; H -3.862 0.680 0.635; H -2.844 -0.076 1.865; H -2.279 -1.381 -0.046; H -1.484 -0.550 -2.146; H -2.798 1.993 -1.385; H -2.012 1.623 -2.909; H 0.049 2.527 -2.284; H -1.013 3.594 -1.358; H 1.081 2.423 -0.138; H 0.011 1.839 1.923", "run_times": ["ωB97X-D3(BJ) relaxations of a neutral species, with its vibrations, and its single points in four functionals and with spin–orbit coupling, and its ions at that structure, its Hartree–Fock orbitals and its dipole in small fields, in PySCF (31 atoms): 2,935 s on 16 vCPUs (AMD EPYC).", "ωB97X-D3(BJ) single points of a neutral and its cation, with the neutral's Hartree–Fock orbitals and G0W0 levels, in PySCF (31 atoms): 937 s on 32 vCPUs (AMD EPYC)."]}